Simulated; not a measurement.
{"formula": "Mg2Ir5GeB2", "space_group": "P4/mbm", "property": "Seebeck coefficient against doping and temperature", "of": {"carriers": "electrons"}, "method": {"name": "Boltzmann equation at a constant relaxation time, on r²SCAN's bands with spin–orbit coupling", "program": "The DFT code and BoltzTraP2 26.3.1", "known_error": "In our tests on six undoped semimetals at 300 K, it had the wrong sign in four, and missed the measured coefficients by 9 to 177 μV/K. In later tests with the DFT code on ScAs and WSi₂, whose bands overlap by over 1 eV, it had the right signs, and missed their small coefficients by up to 7 μV/K. Our only test on a doped crystal whose bands overlap by over 0.1 eV in r²SCAN was Cu₃SbSe₄, which is really a semiconductor, and there it missed measured coefficients by up to 340 μV/K."}, "notes": ["Each mass is that of one parabolic band with as many electrons and the same conductivity or Seebeck coefficient. Those are of the electrons alone, and count the undoped crystal's own among them. The Seebeck mass is null where no such band was found.", "The values without an axis are for grains of all orientations side by side.", "While one sign of carrier conducts, the coefficient depends on how the relaxation time changes with energy, and not on its length. The second set of values has scattering in proportion to the density of states, which in doped crystals missed measurements by more, nearly always falling short, and sometimes had the wrong sign. Among undoped semimetals it had the measured sign in CoSi, NbP, NbAs, TaAs and ScAs, but on r²SCAN's bands not in Fe₂VAl.", "Doping only moves the Fermi level in the static crystal's bands, which is crude at 10²¹ per cm³. Phonon drag and polarons are left out, and whether the crystal can be so doped or so heated isn't calculated."], "caution": "Some of these results are doubtful; see the notes after them.", "structure": {"cell": {"a": 9.407, "c": 2.92}, "sites": [["Mg", "4g", 0.175, 0.675, 0], ["Ir", "2c", 0, 0.5, 0.5], ["Ir", "8j", 0.0727, 0.213, 0.5], ["Ge", "2a", 0, 0, 0], ["B", "4g", 0.375, 0.875, 0]], "relaxed_in": "r²SCAN", "starting_structure": "a calculated one from the Materials Project"}, "values": {"seebeck_coefficient_microvolt_per_K": null}, "ground_state": {"method": "r²SCAN", "program": "dft", "energy_above_hull_meV_per_atom": 0, "magnetic_order": "none"}, "notes_on_the_results": {"notes": ["The interpolation puts a band edge 57 meV beyond every calculated level, which is more than our check allows. So the figures are only a guide, and aren't counted as this crystal's values.", "The undoped crystal's own electrons and holes change the coefficient by 10 μV/K or more up to 10²¹ per cm³ at 300 K, up to 10²¹ at 600 K and up to 10²¹ at 900 K, and the second set's often at heavier doping and lower temperature too. Those values, of which some even have their sign reversed, hang on the overlap, and on giving electrons and holes the same relaxation time. r²SCAN can close a real gap.", "The bands have an overlap of 1.86 eV, against an overlap of 1.94 eV without spin–orbit coupling. A narrow gap or an overlap can change much with the method, and these results with it.", "Within 0.3 eV of their bottom, the conduction bands have minima at a point near k = (0.5, 0.5, 0.15) (2 valleys). Here k is in the reciprocal axes of the conventional cell. Valleys with a barrier of under 15 meV between them count as one.", "BoltzTraP2 interpolated the bands from 656 k-points that symmetry leaves distinct, and misses further points in and around the overlap by about 5 meV.", "If the real crystal has a gap, even HSE06 may leave it too narrow or closed, since the structure was relaxed without one, which can move the bonds that set it.", "The undoped values hang on the overlap, and the coefficient above all on the assumption that electrons and holes have the same relaxation time.", "No doping that was calculated gives the coefficient the carriers' own sign, so they have no power factor."]}, "run_times": {"this_property": ["r²SCAN+SOC single point with band energies, 6 runs (20 atoms, 224 k-points): from 33 s (bands at 27 k-points) to 89 s (bands at 127 k-points) on 16 vCPUs (AMD EPYC), summing to 7.2 min.", "BoltzTraP2, band interpolation and Boltzmann transport (20 atoms, 27 bands, 656 irreducible k-points): 16 s on 4 vCPUs (AMD EPYC).", "BoltzTraP2, band interpolation and search for valleys (20 atoms, 27 bands, 656 irreducible k-points): 10 s on 4 vCPUs (AMD EPYC).", "Together these used 2.0 vCPU-hours."]}}